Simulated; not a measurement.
{"title": "The binding of Mn–O pairs in Ru", "host": {"structure": "hexagonal close-packed", "space_group": "P6_3/mmc (194)", "sites_in_the_supercell": 96, "its_shortest_side_Å": 10.8}, "method": "Plane-wave PAW DFT in VASP 6.6.1, at 0 K and with no zero-point energy, in one periodic supercell of the ideal crystal. The learned potential PET-MAD proposed starts, and r²SCAN relaxed them. PBEsol and RPBE are single points on those structures, scaled to each one's own volume, and might themselves prefer others. All three share r²SCAN's corrections for a denser k-mesh and for elastic images. Relaxations were at a fixed lattice, at 420 eV on a 3×3×2 shifted mesh. The pairs' began shaken, and any symmetry that they nearly ended with was then made exact. The guests' values are from final single points at 500 eV, on a 4×4×4 shifted mesh, with Gaussian smearing of 0.2 eV extrapolated to none. The denser mesh is 6×6×6 shifted, with r²SCAN's density held, so VASP warns of its stress and forces, which aren't used. The ratios of the host's axes are r²SCAN's in our DFT code, another code. The potential relaxed 42 placings of the pair, and r²SCAN 5 of those: the nearest few, and the potential's lowest. So a lower form, or a bound one further apart, can have been missed. Of the forms that the potential's lowest led to, 1 lay over 0.12 eV above r²SCAN's lowest at the relaxations' settings, and went no further. Sites are compared without the correction for images, with a replaced atom going to the bulk. Alone, Mn was relaxed with spin. The pairs were relaxed with spin, from one set of starting moments. A run with spin began with a few cycles of PBEsol+U, which aren't meant to converge, so that its moments started full. No value has a U.", "definitions": "A binding energy is the total energy of the two lone guests' cells, less that of the pair's cell and the perfect one, so it's positive where they attract. It's corrected for each cell's elastic energy with its periodic images, by point dipoles in an anisotropic continuum, from r²SCAN's stresses and stiffness in all three methods. Each guest is on the site that r²SCAN found lowest for it alone, of those listed as tried, and may shift in a pair. Only the lowest place of each sort is given, and another, such as a second kind of void, can lie within 0.03 eV. The host lacks only the atoms that the guests replace. No further vacancy, antisite or third guest takes part, and nothing precipitates, though any of those may lie far lower. Spins are collinear, with no spin–orbit coupling. A relaxation volume is that by which the free crystal would swell, and a moment is that in the atom's own sphere. A guest's neighbours are the host's atoms up to 0.35 Å beyond its nearest. A lone guest's offset of under 0.1 Å from its site may only be left from a shaken start.", "lab_check": "Pairs of a substitutional and an interstitial guest missed our mark against measurements. For O with Ti, V and Ta in Nb, r²SCAN binds too weakly by 0.19, 0.14 and 0.24 eV (27, 25 and 80%), so its mean error is 37% of their mean binding, where the mark was 30%. The signs and the order are right. Those measurements (Lauf and Altstetter, Acta Metall. 27, 1979) rest on a model of trapping in alloys of a few per cent. No other host, and no interstitial but O, was checked.", "known_errors": "The cell's size is probably the largest error. Going from 108 to 256 atoms moved r²SCAN's binding energy of the closest pair by 0.004 eV (2%) for Al–Al in Cu and 0.005 (10%) for Cu–Cu in Al, but by 0.08 (48%) for Ti–O in Al, whose greatest fell by 0.06 (60%). So one of under about 0.1 eV may be the cell's, even where the methods agree. Relaxing at the coarser settings can leave 0.02 eV, which is 20% of a weak binding of 0.1 eV. In five cases, denser meshes moved r²SCAN's by up to 0.024 eV (at most 14% of a case's largest), and the other two methods', with the shared correction, by up to 0.04 (at most 42%). In two, a higher cutoff with harder datasets moved them by up to 0.008 eV (5%). Those tests moved a lone guest's relaxation volume by up to 1.3 Å³ (20%). A harder search with the same potential, from another seed, found no lower pair in 6 of 6 cases. All these tests were in Al or Cu, but for one of the self-consistent mesh in Mo. Halving the smearing moves a binding energy by 0.005 eV on average (5% of a weak one), and by up to 0.025. No second code has repeated these values.", "host's_volume_per_atom_Å³": {"r²SCAN": 13.56, "PBEsol": 13.33, "RPBE": 13.97}, "lone_guests_in_r²SCAN": {"Mn": {"site": "in place of Ru", "neighbours_Å": "6 Ru at 2.65, 6 Ru at 2.71", "off_its_site_Å": 0.0, "Bader_charge": 0.69, "moment_μB": 3.21, "relaxation_volume_Å³": -0.3, "principal_elastic_dipoles_eV": [-1.1, -1.1, 0.3]}, "O": {"site": "between the sites", "other_sites_tried_eV_above_it": {"off-centre in a vacancy of Ru": 0.26}, "neighbours_Å": "1 Ru at 1.88, 3 Ru at 1.91", "Bader_charge": -0.96, "relaxation_volume_Å³": 11.0, "principal_elastic_dipoles_eV": [19.2, 19.2, 32.4]}}, "pairs": [{"distance_Å": 1.77, "binding_energy_eV": {"r²SCAN": 0.908, "PBEsol": 1.081, "RPBE": 0.934}, "of_which_the_corrections_eV": {"for_images": -0.022, "to_the_densest_mesh": -0.036}, "r²SCAN": {"shared_neighbours": 0, "change_in_relaxation_volume_Å³": -2.0, "host's_largest_move_Å": 0.19, "Mn": {"neighbours_Å": "3 Ru at 2.42, 6 Ru at 2.75", "off_its_site_Å": 0.39, "Bader_charge": 0.81, "moment_μB": 2.64}, "O": {"neighbours_Å": "3 Ru at 1.92", "Bader_charge": -0.99, "moment_μB": -0.02}}}, {"distance_Å": 1.8, "binding_energy_eV": {"r²SCAN": 0.648, "PBEsol": 0.813, "RPBE": 0.681}, "of_which_the_corrections_eV": {"for_images": -0.021, "to_the_densest_mesh": -0.025}, "r²SCAN": {"shared_neighbours": 0, "change_in_relaxation_volume_Å³": -1.5, "host's_largest_move_Å": 0.32, "Mn": {"neighbours_Å": "2 Ru at 2.52, 2 Ru at 2.54, 2 Ru at 2.67, 2 Ru at 2.73, 1 Ru at 2.78", "off_its_site_Å": 0.26, "Bader_charge": 0.81, "moment_μB": 2.78}, "O": {"neighbours_Å": "1 Ru at 1.90, 2 Ru at 1.92", "Bader_charge": -1.0, "moment_μB": -0.02}}}, {"distance_Å": 2.81, "binding_energy_eV": {"r²SCAN": -0.003, "PBEsol": -0.034, "RPBE": -0.013}, "of_which_the_corrections_eV": {"for_images": 0.004, "to_the_densest_mesh": -0.027}, "r²SCAN": {"shared_neighbours": 3, "change_in_relaxation_volume_Å³": 0.2, "host's_largest_move_Å": 0.37, "Mn": {"neighbours_Å": "3 Ru at 2.62, 3 Ru at 2.69, 6 Ru at 2.75", "off_its_site_Å": 0.05, "Bader_charge": 0.69, "moment_μB": 3.27}, "O": {"neighbours_Å": "1 Ru at 1.88, 3 Ru at 1.90", "Bader_charge": -0.96, "moment_μB": 0.0}}}, {"distance_Å": 3.22, "binding_energy_eV": {"r²SCAN": -0.006, "PBEsol": -0.017, "RPBE": -0.01}, "of_which_the_corrections_eV": {"for_images": -0.005, "to_the_densest_mesh": -0.014}, "r²SCAN": {"shared_neighbours": 2, "change_in_relaxation_volume_Å³": 0.0, "host's_largest_move_Å": 0.38, "Mn": {"neighbours_Å": "1 Ru at 2.63, 1 Ru at 2.64, 4 Ru at 2.68, 2 Ru at 2.69, 2 Ru at 2.71, 2 Ru at 2.73", "off_its_site_Å": 0.02, "Bader_charge": 0.67, "moment_μB": 3.24}, "O": {"neighbours_Å": "1 Ru at 1.87, 3 Ru at 1.91", "Bader_charge": -0.96, "moment_μB": 0.0}}}], "greatest_binding_energy_of_these_eV": {"r²SCAN": 0.908, "PBEsol": 1.081, "RPBE": 0.934}, "the_methods'_agreement": {"the_closest_form": "attracts in r²SCAN, PBEsol and RPBE", "each_method's_lowest_form": "attracts in r²SCAN, PBEsol and RPBE", "methods_that_prefer_another_form_than_r²SCAN's_by_over_0.02_eV": "none"}, "pairing_constant": {"about": "The number of pairs over the product of the lone guests' numbers, all three counted per host atom, in a dilute solution at equilibrium. It's summed over the listed forms that bind, each by its number of orientations, and has no vibrational or magnetic entropy, so it's good only to an order of magnitude at best. It's less sure where a lone guest rattles on its site, as F does in Cu, whose 24 orientations could as well count as one. The guests may not move fast enough to reach it.", "log10_at_100_°C": {"r²SCAN": 12.3, "PBEsol": 14.6, "RPBE": 12.6}, "log10_at_400_°C": {"r²SCAN": 6.8, "PBEsol": 8.1, "RPBE": 7.0}}, "atoms_near_r²SCAN's_lowest_pair_Å": "Mn 0.00 0.00 0.00; O 0.00 0.00 -1.77; Ru 1.49 -0.86 -2.62; Ru 0.00 1.72 -2.62; Ru -1.49 -0.86 -2.62; Ru 1.40 -0.81 1.80; Ru 0.00 1.61 1.80; Ru -1.40 -0.81 1.80; Ru -1.36 2.36 -0.37; Ru 1.36 -2.36 -0.37; Ru 2.73 0.00 -0.37; Ru 1.36 2.36 -0.37; Ru -2.73 0.00 -0.37; Ru -1.36 -2.36 -0.37; Ru 0.00 0.00 -4.69; Ru 2.71 1.57 -2.52; Ru -2.71 1.57 -2.52; Ru 0.00 -3.13 -2.52", "doubts": ["Some of these results are doubtful; see the notes after them."], "notes_on_the_results": {"doubts": ["The methods' moments differ by over 1 μB in the lone Mn, the pair at 1.77 Å, the pair at 1.80 Å, the pair at 2.81 Å and the pair at 3.22 Å. r²SCAN tends to overstate moments in metals, but any of them may also have missed its lowest state.", "At 2.81 Å, the correction to the densest mesh is over half the size of r²SCAN's binding energy, and a denser one could change it again. The methods share that correction, so their agreement doesn't test it."]}, "run_times": ["a reference's energy against its size, by r²SCAN in VASP (2 atoms): 155 s on 32 vCPUs (AMD EPYC).", "a reference's energy against its size, by PBEsol in VASP (2 atoms): 89 s on 32 vCPUs (AMD EPYC).", "a reference's energy against its size, by RPBE in VASP (2 atoms): 108 s on 32 vCPUs (AMD EPYC).", "a relaxation by r²SCAN at the quick settings, in VASP, 12 runs (96 to 97 atoms): 1,445 to 25,250 s each on 32 vCPUs (AMD EPYC, Intel Xeon).", "the strained host, for its stiffness, by r²SCAN in VASP, 6 runs (2 atoms): 556 to 1,048 s each on 32 vCPUs (AMD EPYC).", "tests of the perfect cell for a distortion and a moment, by r²SCAN in VASP (96 atoms): 9,716 s on 32 vCPUs (AMD EPYC).", "a single point by r²SCAN at the final settings, and on a denser mesh with its density held, in VASP, 8 runs (96 to 97 atoms): 3,997 to 30,063 s each on 32 vCPUs (AMD EPYC, Intel Xeon).", "a search with the learned potential PET-MAD, 6 runs: 31 to 264 s each on 8 vCPUs (AMD EPYC, Intel Xeon).", "a single point by PBEsol at the final settings, in VASP, 7 runs (96 to 97 atoms): 826 to 14,253 s each on 32 vCPUs (AMD EPYC, Intel Xeon).", "a single point by RPBE at the final settings, in VASP, 7 runs (96 to 97 atoms): 623 to 14,505 s each on 32 vCPUs (AMD EPYC, Intel Xeon)."]}